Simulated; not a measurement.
{"formula": "Sc3MnPd2", "space_group": "Pmmm", "property": "magnetic moments under pressure", "method": {"name": "r²SCAN, from cells of slightly less and more volume with the shape and atoms relaxed, at 0 K", "program": "dft", "known_error": "In our tests of r²SCAN on three strongly magnetic metals, the net moment's fall with pressure was within 12% of the measured one in two of them, but three times too small in YFe₂, and in 29 crystals whose d ln m/d ln V was 1 or more, another meta-GGA found no magnetic order in half, and typically differed by a factor of two in the rest."}, "notes": ["The remaining notes are on the crystal's structure and ground state.", "r²SCAN can give a metal moments that are too large, or that the real one lacks, and can choose the wrong order."], "structure": {"cell": {"a": 3.303, "b": 6.673, "c": 9.897}, "sites": [["Sc", "1a", 0, 0, 0], ["Sc", "1e", 0, 0.5, 0], ["Sc", "2q", 0, 0, 0.3193], ["Sc", "2r", 0, 0.5, 0.3368], ["Mn", "2p", 0.5, 0.2156, 0.5], ["Pd", "4v", 0.5, 0.2585, 0.1611]], "relaxed_in": "r²SCAN", "starting_structure": "a calculated one from the Alexandria database"}, "values": {"log_moment_slope_with_log_volume": 0.63, "hydrostatic_bulk_modulus_GPa": 93.9}, "ground_state": {"method": "r²SCAN", "program": "dft", "energy_above_hull_meV_per_atom": 33, "magnetic_order": "ferromagnetic"}, "notes_on_the_results": {"notes": ["With 2% less and more volume (steps of 0.02 in ln V), and the shape and atoms relaxed, in the same magnetic order, the pressure changes by +1.95 and −1.80 GPa, which is a bulk modulus of 93.9 GPa. Each 1% of volume changes a by 0.29%, b by 0.32% and c by 0.39%.", "The integral of the spin density's size, which is 0.80 μB per atom, changes by −1.29% when squeezed and by +1.23% when stretched, so d ln m/d ln V is 0.63. The net moment changes by −0.075 and +0.069 μB per formula unit.", "The remaining notes are on the crystal's structure and ground state.", "The crystal's relaxation began in space group P4/mmm with 6 atoms in the primitive cell, and didn't keep that symmetry."]}, "run_times": {"this_property": ["r²SCAN relaxation in a fixed cell, 6 runs (24 atoms, 216 k-points, spin-polarised): from 72 s (2 steps) to 3.4 min (4 steps) on 16 vCPUs (Intel Xeon), summing to 14 min."]}}